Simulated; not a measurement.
{"material": "amorphous SiO₂/largely crystalline HfO₂ with an oxide layer of 75% V and 25% Ca", "family": "dipole layers between amorphous silica and largely crystalline hafnia", "design": {"dopant": "Ca", "codopant": "V", "share": 75}, "added_cations_1e14_per_cm2": {"Ca": 1.81, "V": 5.44}, "method": "Learned potentials made this structure. NEP89 quenched the two films, and PET-MAD relaxed them, and then, with every mass set to 25 u, melted the middle of the stack at 5000 K, held it at 3200 K for 4.5 ps, cooled it to 1400 K in 9 ps and then to 100 K, and relaxed it. r²SCAN at 500 eV (PAW, Γ point, dipole correction) then relaxed it for up to 12 steps, towards 0.12 eV/Å. Atoms tagged 0 stayed where the potentials put them, and those tagged 2 moved as one body. The undoped stacks' and crystalline oxides' values were calculated beforehand in the DFT code, with the same PAW files. A threshold shift is the vacuum step of a blank, which is the same stack with a layer of HfO₂, less this stack's.", "check_against_measurements": "This method missed its check: for six elements, differences between mean shifts were 0.32 V off, where 0.25 was allowed and predicting no change gives 0.44. That supports a large change's direction, and not its size. The other quantities are unchecked. No measured shift was compared for Ca. No measured shift was compared for V.", "limits": "There is no silicon channel, gate metal or fixed charge, and the layer was put at the interface by hand. The potentials have no explicit long-range electrostatics. PET-MAD's energies favour large dipoles more than r²SCAN's do, so it probably exaggerates differences between layers. The slab's free faces can set its gap. The melt's height is fixed by an assumed volume for each oxide, which the added thickness mostly repeats.", "note": "This is one small glass. Its step scatters from glass to glass by 0.6 to 1.2 V, depending on the layer, so only the mean of many is a prediction. A state's shares are as the DFT code divides it among the atoms, and another division would give other shares.", "zero_of_the_shifts": "The blank only adds HfO₂ to HfO₂, which should shift nothing, yet its vacuum step lies 0.26 ± 0.05 V from that of the stack with no layer, for an unknown cause. So the zero of these shifts is unsure by about that much, and those from the blank were mostly more negative than the measured ones.", "threshold_shift_of_all_cells_V": {"mean": -0.392, "standard_error": 0.072, "cells": 125, "mean_from_the_stack_with_no_layer": -0.116}, "r2SCAN": {"vacuum_step_hafnia_less_silica_eV": 0.872, "slab_gap_eV": 2.089, "highest_filled_state_shares": {"Si": 0.0, "O": 0.95, "Hf": 0.05, "V": 0.0, "Ca": 0.0}, "lowest_empty_state_shares": {"Si": 0.02, "O": 0.28, "Hf": 0.01, "V": 0.68, "Ca": 0.0}, "threshold_shift_V": -2.245, "largest_force_left_eV_per_angstrom": 0.091, "dopants": {"Ca": {"effective_coordination_number": 4.65, "oxygen_bond_angstrom": 2.353, "share_of_its_oxygens_on_Si": 0.11, "share_of_its_oxygens_on_Hf": 0.56}, "V": {"effective_coordination_number": 3.82, "oxygen_bond_angstrom": 1.716, "share_of_its_oxygens_on_Si": 0.17, "share_of_its_oxygens_on_Hf": 0.57}}, "Si_O_Si_bridges": 45, "oxygens_on_one_Si": 5, "O_O_bonds": 0}, "structure_from_the_learned_potentials": {"cell_angstrom": [10.5, 10.5, 30.0], "elements": "Si Si Si O Si O Si O O O O Si Si Si Si O O Si O Si Si O O Si O Si O O Si O O Si O Si O Si Si O Si Si Si O O O O O O O O Si O O O O Si O O O O O O O O O O O O O O O O O O Hf Hf O O O O O O O O O Hf O O O O O O O O Hf O O O Hf O Hf O O Hf O Hf Hf Hf O O O Hf O O Hf Hf O O Hf O O Hf Hf O O O Hf Hf O O Hf Hf O Hf O O O O Hf Hf O O Hf O O O O V V O V O O V Ca O O O V O V Ca O O O O O O O O", "tags": "1011110001110111010111011010011010000100011100000101010010010000010101112111121121112221222121112212112211222222221122221121211112112121121212211111111111111111111111111", "positions_angstrom": [[3.386, 5.478, 11.345], [4.583, 10.281, 6.364], [5.361, 7.471, 11.432], [0.87, 0.973, 10.707], [10.461, 8.933, 13.225], [8.336, 3.957, 10.329], [7.96, 3.932, 8.749], [3.571, 0.845, 5.606], [2.392, 4.998, 7.868], [2.713, 0.134, 12.61], [5.77, 7.027, 9.891], [8.298, 7.151, 12.169], [2.43, 1.911, 6.123], [2.112, 1.236, 11.656], [4.552, 2.595, 10.734], [3.305, 1.339, 10.434], [4.439, 0.126, 7.967], [1.281, 4.009, 12.919], [9.932, 1.533, 7.622], [8.723, 4.162, 11.902], [10.177, 10.4, 10.648], [4.608, 6.197, 12.116], [4.771, 2.489, 9.144], [3.053, 9.052, 12.872], [5.45, 1.97, 11.874], [3.667, 1.329, 8.768], [3.116, 6.3, 9.981], [2.744, 3.464, 5.694], [8.448, 7.494, 6.921], [9.373, 7.719, 13.25], [4.187, 8.633, 11.707], [3.612, 7.319, 6.651], [2.076, 5.272, 12.24], [7.721, 10.218, 6.182], [0.664, 5.128, 6.002], [2.115, 6.365, 8.699], [6.062, 6.389, 8.389], [6.488, 1.961, 14.798], [2.249, 4.91, 6.243], [8.604, 1.15, 8.476], [9.87, 1.815, 6.018], [2.038, 2.649, 12.342], [0.262, 9.113, 9.868], [8.984, 7.328, 10.706], [9.361, 3.34, 5.681], [0.924, 1.578, 5.553], [7.606, 2.42, 8.291], [9.434, 7.773, 8.198], [8.337, 8.736, 5.88], [10.104, 7.65, 9.61], [4.711, 6.505, 7.529], [3.946, 4.008, 10.985], [7.852, 10.403, 7.795], [9.809, 9.956, 12.127], [9.651, 4.77, 6.424], [9.295, 4.494, 7.997], [0.69, 6.477, 9.445], [6.132, 10.405, 5.837], [3.072, 6.178, 5.595], [8.137, 5.571, 12.41], [4.128, 8.732, 6.065], [7.008, 7.414, 7.614], [8.808, 6.131, 6.09], [6.715, 4.896, 8.379], [2.352, 7.602, 7.66], [1.494, 8.443, 12.818], [8.712, 0.802, 5.439], [9.264, 1.353, 16.274], [2.51, 1.845, 7.75], [8.947, 0.698, 9.975], [6.793, 7.804, 12.158], [10.288, 3.989, 12.242], [8.633, 1.642, 24.488], [3.368, 6.746, 20.319], [7.941, 10.067, 20.439], [4.045, 8.6, 20.837], [6.589, 1.408, 17.703], [8.602, 3.392, 22.533], [4.629, 5.117, 20.88], [5.225, 3.186, 19.237], [0.948, 8.628, 24.561], [7.059, 8.368, 20.875], [2.147, 4.954, 20.473], [1.603, 7.201, 19.38], [4.757, 5.13, 23.018], [8.636, 8.634, 24.497], [8.6, 10.381, 22.541], [8.591, 4.13, 15.791], [5.877, 3.383, 22.721], [3.387, 1.634, 24.5], [8.605, 6.892, 22.532], [4.605, 1.631, 20.975], [0.632, 6.886, 22.732], [0.624, 5.313, 19.229], [7.836, 9.642, 15.9], [7.173, 6.594, 18.331], [3.388, 8.625, 24.488], [7.346, 6.883, 24.114], [9.799, 5.182, 20.849], [10.012, 5.138, 23.019], [8.182, 7.175, 16.103], [5.764, 4.363, 16.824], [7.341, 3.388, 24.114], [3.353, 6.864, 22.54], [8.214, 6.858, 20.43], [3.48, 10.473, 20.36], [10.013, 8.633, 23.031], [3.347, 10.387, 22.543], [3.348, 3.374, 22.534], [3.386, 5.121, 24.494], [10.013, 1.636, 23.026], [0.946, 1.636, 24.556], [0.943, 5.136, 24.552], [7.344, 10.385, 24.122], [8.751, 5.611, 17.172], [10.28, 9.244, 17.127], [0.625, 3.386, 22.735], [2.097, 10.381, 24.131], [6.197, 8.631, 24.545], [0.626, 10.383, 22.748], [3.465, 3.373, 20.399], [5.858, 5.106, 18.873], [6.192, 5.134, 24.543], [1.438, 4.01, 14.482], [8.633, 5.142, 24.484], [8.634, 3.457, 20.334], [7.142, 2.991, 16.545], [2.806, 3.55, 18.307], [9.79, 1.826, 21.015], [2.096, 6.877, 24.124], [0.199, 8.696, 19.048], [7.241, 5.078, 20.499], [4.756, 1.635, 23.023], [9.571, 0.015, 19.252], [6.194, 1.64, 24.547], [1.634, 9.988, 19.633], [7.89, 3.95, 18.32], [4.764, 8.629, 23.021], [0.513, 1.396, 19.47], [5.872, 10.384, 22.737], [10.344, 3.322, 19.095], [2.097, 3.382, 24.122], [5.878, 6.88, 22.723], [1.313, 1.513, 17.479], [5.45, 4.084, 13.697], [7.9, 3.033, 12.727], [5.911, 1.471, 19.256], [7.209, 8.26, 17.083], [0.204, 5.187, 17.243], [9.431, 10.191, 16.001], [5.801, 10.336, 19.753], [3.934, 0.946, 18.511], [2.964, 2.022, 17.516], [3.82, 4.507, 15.488], [9.659, 8.542, 20.827], [7.776, 9.03, 18.456], [9.618, 6.79, 18.855], [3.83, 8.209, 16.007], [3.71, 8.877, 14.308], [6.283, 2.75, 13.342], [0.198, 3.186, 16.152], [3.405, 6.628, 15.857], [7.37, 1.729, 20.242], [2.156, 1.792, 20.521], [10.431, 9.822, 14.556], [4.381, 6.392, 18.686], [5.545, 8.367, 16.716], [2.794, 8.932, 16.985], [3.527, 2.299, 15.996]]}, "structure_after_r2SCAN": {"cell_angstrom": [10.5, 10.5, 30.0], "elements": "Si Si Si O Si O Si O O O O Si Si Si Si O O Si O Si Si O O Si O Si O O Si O O Si O Si O Si Si O Si Si Si O O O O O O O O Si O O O O Si O O O O O O O O O O O O O O O O O O Hf Hf O O O O O O O O O Hf O O O O O O O O Hf O O O Hf O Hf O O Hf O Hf Hf Hf O O O Hf O O Hf Hf O O Hf O O Hf Hf O O O Hf Hf O O Hf Hf O Hf O O O O Hf Hf O O Hf O O O O V V O V O O V Ca O O O V O V Ca O O O O O O O O", "tags": "1011110001110111010111011010011010000100011100000101010010010000010101112111121121112221222121112212112211222222221122221121211112112121121212211111111111111111111111111", "positions_angstrom": [[3.358, 5.402, 11.39], [4.583, 10.281, 6.364], [5.322, 7.418, 11.42], [0.929, 0.823, 10.605], [10.448, 8.879, 13.206], [8.319, 3.939, 10.325], [7.96, 3.932, 8.749], [3.571, 0.845, 5.606], [2.392, 4.998, 7.868], [2.73, 0.056, 12.6], [5.744, 6.993, 9.878], [8.238, 7.038, 12.132], [2.43, 1.911, 6.123], [2.119, 1.127, 11.612], [4.562, 2.543, 10.737], [3.325, 1.269, 10.411], [4.439, 0.126, 7.967], [1.24, 3.87, 12.919], [9.932, 1.533, 7.622], [8.686, 4.077, 11.917], [10.142, 10.366, 10.696], [4.594, 6.143, 12.113], [4.771, 2.489, 9.144], [3.018, 8.95, 12.815], [5.508, 1.839, 11.773], [3.667, 1.329, 8.768], [3.07, 6.227, 10.015], [2.744, 3.464, 5.694], [8.448, 7.494, 6.921], [9.354, 7.684, 13.1], [4.144, 8.572, 11.624], [3.612, 7.319, 6.651], [2.07, 5.154, 12.305], [7.721, 10.218, 6.182], [0.664, 5.128, 6.002], [2.115, 6.365, 8.699], [6.062, 6.389, 8.389], [6.491, 1.416, 14.598], [2.249, 4.91, 6.243], [8.604, 1.15, 8.476], [9.87, 1.815, 6.018], [1.996, 2.561, 12.227], [0.131, 8.996, 10.005], [8.857, 7.108, 10.621], [9.361, 3.34, 5.681], [0.924, 1.578, 5.553], [7.606, 2.42, 8.291], [9.434, 7.773, 8.198], [8.337, 8.736, 5.88], [10.031, 7.548, 9.632], [4.711, 6.505, 7.529], [3.967, 3.95, 11.028], [7.852, 10.403, 7.795], [9.836, 10.061, 12.23], [9.651, 4.77, 6.424], [9.295, 4.494, 7.997], [0.671, 6.441, 9.411], [6.132, 10.405, 5.837], [3.072, 6.178, 5.595], [8.083, 5.473, 12.458], [4.128, 8.732, 6.065], [7.008, 7.414, 7.614], [8.808, 6.131, 6.09], [6.715, 4.896, 8.379], [2.352, 7.602, 7.66], [1.449, 8.395, 12.704], [8.712, 0.802, 5.439], [8.978, 0.698, 16.464], [2.51, 1.845, 7.75], [8.95, 0.685, 9.974], [6.758, 7.738, 12.136], [10.265, 3.941, 12.198], [8.483, 0.743, 24.404], [3.252, 5.837, 20.207], [7.837, 9.215, 20.357], [3.899, 7.691, 20.728], [6.353, 0.544, 17.577], [8.453, 2.494, 22.449], [4.5, 4.23, 20.792], [5.072, 2.309, 19.158], [0.798, 7.729, 24.477], [6.941, 7.503, 20.72], [2.018, 4.07, 20.402], [1.481, 6.305, 19.287], [4.607, 4.231, 22.933], [8.486, 7.736, 24.413], [8.45, 9.483, 22.457], [8.515, 3.332, 15.667], [5.727, 2.485, 22.637], [3.237, 0.736, 24.416], [8.456, 5.994, 22.448], [4.481, 0.736, 20.878], [0.483, 5.988, 22.648], [0.49, 4.426, 19.178], [7.898, 8.857, 15.746], [6.994, 5.764, 18.096], [3.238, 7.727, 24.404], [7.197, 5.985, 24.03], [9.663, 4.302, 20.781], [9.863, 4.24, 22.935], [8.202, 6.388, 16.002], [5.705, 3.429, 16.789], [7.191, 2.489, 24.03], [3.204, 5.965, 22.456], [8.11, 5.982, 20.399], [3.359, 9.573, 20.266], [9.863, 7.734, 22.946], [3.197, 9.488, 22.459], [3.198, 2.476, 22.45], [3.236, 4.222, 24.41], [9.864, 0.737, 22.942], [0.796, 0.738, 24.472], [0.794, 4.237, 24.468], [7.194, 9.487, 24.038], [8.679, 4.771, 17.045], [10.216, 8.418, 17.051], [0.475, 2.487, 22.651], [1.948, 9.483, 24.047], [6.048, 7.732, 24.461], [0.476, 9.484, 22.664], [3.329, 2.485, 20.326], [5.757, 4.19, 18.759], [6.042, 4.236, 24.459], [1.329, 3.657, 14.47], [8.484, 4.244, 24.4], [8.519, 2.567, 20.257], [7.168, 2.074, 16.494], [2.662, 2.704, 18.202], [9.62, 0.896, 20.924], [1.946, 5.979, 24.04], [0.086, 7.806, 18.96], [7.122, 4.219, 20.372], [4.606, 0.736, 22.939], [9.45, -0.885, 19.162], [6.044, 0.742, 24.462], [1.517, 9.102, 19.517], [7.836, 3.116, 18.232], [4.614, 7.731, 22.937], [0.388, 0.507, 19.402], [5.722, 9.486, 22.653], [10.24, 2.444, 19.077], [1.947, 2.483, 24.038], [5.729, 5.981, 22.639], [1.121, 0.673, 17.385], [5.373, 3.681, 13.82], [7.896, 2.904, 12.693], [5.741, 0.583, 19.152], [7.108, 7.321, 17.015], [0.12, 4.299, 17.181], [9.347, 9.533, 16.083], [5.612, 9.449, 19.629], [3.757, 0.114, 18.39], [2.771, 1.178, 17.396], [3.669, 3.874, 15.808], [9.535, 7.667, 20.745], [7.63, 8.221, 18.304], [9.462, 5.91, 18.779], [3.812, 7.603, 15.759], [3.656, 8.606, 14.223], [6.303, 2.47, 13.321], [0.13, 2.389, 15.956], [3.437, 6.046, 15.391], [7.232, 0.843, 20.096], [2.024, 0.902, 20.444], [10.445, 9.575, 14.643], [4.204, 5.392, 18.523], [5.512, 7.624, 16.465], [2.78, 8.139, 16.852], [3.237, 1.56, 15.862]]}, "run_times": ["melt and quench of 2 cells with the learned potential PET-MAD, 64 runs (169 atoms): 3,159 to 12,857 s each on 4 vCPUs (AMD EPYC, Intel Xeon).", "r²SCAN relaxation, 128 runs (169 atoms): 112 to 1,063 s each on 16 vCPUs (AMD EPYC, Intel Xeon).", "HSE06 single point, 4 runs (169 atoms): 953 to 1,256 s each on 16 vCPUs (AMD EPYC, Intel Xeon)."]}